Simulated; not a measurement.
{"formula": "La2Cu15Ag2", "space_group": "R-3m", "property": "electric field gradients and quadrupole couplings", "method": {"name": "r²SCAN", "program": "dft", "known_error": "In our tests on 74 crystals, 83 quadrupole couplings of various elements lay typically 10% from the measured ones, and within 25% four times in five, though small ones can be far off."}, "notes": ["The gradients are for atoms at rest. Vzz is the tensor's principal value of largest size. A coupling is the size of eQVzz/h, for the isotope's tabulated quadrupole moment Q (Stone, IAEA, INDC(NDS)-0833, 2021). A site's number counts its element's sites in the structure's order."], "caution": "Some of these results are doubtful; see the notes after them.", "structure": {"cell": {"a": 8.707, "c": 12.688}, "sites": [["La", "6c", 0, 0, 0.3477], ["Cu", "9d", 0.5, 0, 0.5], ["Cu", "18f", 0.2954, 0, 0], ["Cu", "18h", 0.1665, 0.8335, 0.4896], ["Ag", "6c", 0, 0, 0.1029]], "relaxed_in": "r²SCAN", "starting_structure": "a calculated one from the Alexandria database"}, "values": {"sites": {"La": {"Vzz_1e21_V_per_m2": 3.67, "asymmetry": 0.0, "isotope": "139La", "quadrupole_coupling_size_MHz": 18.3, "highest_NQR_line_MHz": 3.92}, "Cu1": {"Vzz_1e21_V_per_m2": 2.35, "asymmetry": 0.17, "Vzz_axis": "at 66° to its shortest bond (to Cu)", "isotope": "63Cu", "quadrupole_coupling_size_MHz": 12.5, "highest_NQR_line_MHz": 6.29}, "Cu2": {"Vzz_1e21_V_per_m2": -3.91, "asymmetry": 0.21, "Vzz_axis": "at 23° to its shortest bond (to Cu)", "isotope": "63Cu", "quadrupole_coupling_size_MHz": 20.8, "highest_NQR_line_MHz": 10.5}, "Cu3": {"Vzz_1e21_V_per_m2": -3.95, "asymmetry": 0.69, "Vzz_axis": "at right angles to c", "isotope": "63Cu", "quadrupole_coupling_size_MHz": 21.0, "highest_NQR_line_MHz": 11.3}, "Ag": {"Vzz_1e21_V_per_m2": 6.48, "asymmetry": 0.0}}}, "ground_state": {"method": "r²SCAN", "program": "dft", "energy_above_hull_meV_per_atom": 45, "magnetic_order": "none"}, "notes_on_the_results": {"notes": ["By Löwdin's projections, Cu1's d orbitals hold 9.78 electrons, and dxy + dx²−y² − (dxz + dyz)/2 − dz² is 0.00, with z along the axis of Vzz; Cu2's d orbitals hold 9.78 electrons, and dxy + dx²−y² − (dxz + dyz)/2 − dz² is 0.00, with z along the axis of Vzz; Cu3's d orbitals hold 9.76 electrons, and dxy + dx²−y² − (dxz + dyz)/2 − dz² is 0.00, with z along the axis of Vzz. These counts move charge from anions to cations, so they compare only between sites with like neighbours, and to about 0.03 electron. A positive imbalance makes Vzz more positive, but uneven p orbitals, which aren't counted, often outweigh it.", "At La and Ag, a coarser mesh of k-points may change the gradient by up to a quarter, or by 0.04 × 10²¹ V/m² where it is small."]}, "run_times": {"this_property": ["r²SCAN single point with electric field gradients, 2 runs (19 atoms): 17 s (400 k-points) and 69 s (864 k-points) on 16 vCPUs (Intel Xeon).", "r²SCAN single point (19 atoms, 400 k-points): 28 s on 16 vCPUs (Intel Xeon).", "Together these used 30 vCPU-minutes."]}}